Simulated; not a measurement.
{"formula": "CuPt2S4", "space_group": "P2/m", "property": "dielectric response", "method": {"name": "r²SCAN perturbation theory, at 0 K", "program": "dft"}, "notes": ["Our six compounds of Cu had electronic permittivities 15 to 38% too high.", "The indices and the reflectance, at normal incidence, hold well below the gap and above the vibrations, and the polarisability is by Clausius and Mossotti's relation. A single permittivity is a mean over directions, and the single index and the reflectance follow from the mean electronic permittivity. The principal indices are listed lowest first, and the birefringence is their spread.", "Tensors have x along a and y in the plane of a and b, and a Born tensor is that of the atom at its site's listed position, with a row for each direction of the field. An element's sites are numbered in the structure's order.", "The listed frequencies are harmonic, at Γ and transverse, with each degenerate set given once. Stability away from Γ wasn't calculated.", "The values leave out spin–orbit coupling.", "The remaining notes are on the crystal's structure and ground state.", "r²SCAN puts Cu's and Ag's filled d levels too high, so such a compound's gap is typically 0.6 to 1.1 eV too narrow, and can close."], "caution": "Some of these results are doubtful; see the notes after them.", "structure": {"cell": {"a": 6.23, "b": 6.931, "c": 6.417, "beta": 115.22}, "sites": [["Cu", "2m", 0.1612, 0, 0.3577], ["Pt", "1b", 0, 0.5, 0], ["Pt", "1h", 0.5, 0.5, 0.5], ["Pt", "2j", 0.5, 0.2484, 0], ["S", "2m", 0.2468, 0, 0.755], ["S", "2n", 0.2366, 0.5, 0.783], ["S", "4o", 0.2834, 0.2676, 0.2308]], "relaxed_in": "r²SCAN", "starting_structure": "a calculated one from the Materials Project"}, "values": {"static_permittivity": 17.9, "electronic_permittivity": 17.0, "ionic_permittivity": 0.91, "refractive_index": 4.12, "principal_refractive_indices": [3.686, 3.747, 4.839], "birefringence": 1.153, "reflectance_below_the_gap": 0.372, "electronic_polarisability_Å3_per_formula_unit": 25.2, "static_permittivity_tensor": [[23.5, 0, -3.5], [0, 14.8, 0], [-3.5, 0, 15.5]], "electronic_permittivity_tensor": [[21.8, 0, -3.6], [0, 14.0, 0], [-3.6, 0, 15.2]], "born_charges_e": [{"site": "Cu", "mean": 0.11, "tensor": [[0.13, 0, 0.1], [0, -0.24, 0], [0.19, 0, 0.44]]}, {"site": "Pt1", "mean": 1.45, "tensor": [[3.22, 0, 1.61], [0, 1.05, 0], [1.16, 0, 0.06]]}, {"site": "Pt2", "mean": -0.25, "tensor": [[-0.98, 0, 2.86], [0, 0.37, 0], [-0.06, 0, -0.13]]}, {"site": "Pt3", "mean": 0.89, "tensor": [[1.36, 0, 0.02], [0, 1.45, 0], [-0.08, 0, -0.13]]}, {"site": "S1", "mean": -0.42, "tensor": [[-0.12, 0, -0.94], [0, -1.1, 0], [-0.49, 0, -0.04]]}, {"site": "S2", "mean": -0.89, "tensor": [[-1.08, 0, -0.8], [0, -1.58, 0], [-0.74, 0, -0.02]]}, {"site": "S3", "mean": -0.15, "tensor": [[-0.71, 0.63, -0.31], [0.71, 0.38, -0.14], [0.28, 0.03, -0.11]]}], "infrared_active_frequencies_cm-1": [91, 99, 105, 113, 135, 137, 143, 154, 190, 257, 290, 314, 314, 318, 324, 333, 342, 345, 357, 361, 364], "permittivity_that_each_adds": [0.01, 0.11, 0.04, 0.02, 0.24, 0.0, 0.02, 0.02, 0.01, 0.01, 0.0, 0.03, 0.03, 0.1, 0.1, 0.0, 0.01, 0.06, 0.02, 0.05, 0.01], "other_optical_frequencies_cm-1": [74, 117, 128, 134, 136, 179, 227, 272, 273, 292, 300, 303, 316, 325, 328, 360, 371, 397], "highest_polar_longitudinal_frequency_cm-1": 365}, "ground_state": {"method": "r²SCAN", "program": "dft", "energy_above_hull_meV_per_atom": 0, "magnetic_order": "none"}, "notes_on_the_results": {"notes": ["The k-mesh may be coarse for the vibrations. It wasn't refined further, since a small error in their forces would change the static permittivity by under 4%.", "The least direct gap is only 0.72 eV in r²SCAN, whose gaps are usually too narrow, so the electronic permittivity and the figures that follow from it may be too large. In our tests r²SCAN's ε∞ was 7% above measurement in GaAs, but 29% in Cu₂O, whose band edge has d states.", "Of the 0.91 that the ions add to the mean permittivity, 0.24 comes from the vibration at 135 cm⁻¹ (kinetic energy 82% Pt and 11% Cu), 0.11 from that at 99 cm⁻¹ (69% Cu and 29% Pt) and 0.10 from that at 318 cm⁻¹ (81% S and 18% Pt). The polar vibrations' mean frequency, weighted by what each adds and taken over inverse squares, is 158 cm⁻¹.", "The lowest optical vibration's kinetic energy is 96% Cu, and the highest one's 99% S.", "With so narrow a gap the electronic permittivity can be far off.", "The structure's symmetry forbids piezoelectricity."], "on_the_method": {"known_error": "In our tests against measurements, in r²SCAN, electronic permittivities over 5, in transition metals' compounds, were typically 16% too high (12 crystals), and static ones under 20 in those compounds were 13% off (10, mostly measured at room temperature)."}}, "run_times": {"this_property": ["r²SCAN DFPT Γ-point phonons, permittivity and Born charges with their ground state (14 atoms, 168 k-points, further k-points of its own for the field's response): 4.8 min on 16 vCPUs (AMD EPYC)."]}}